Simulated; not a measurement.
{"formula": "GeS2", "space_group": "Fdd2", "property": "relaxed structure and ground state", "method": {"name": "RPBE", "program": "dft", "in_general": "The crystal is relaxed with density functional theory in a plane-wave PAW code, using RPBE, a GGA functional, with spin. DFT starts from a learned potential's guess (PET-MAD or PET-OMat) where that lies near the starting structure, and from the starting structure too where the guess goes far. A few collinear magnetic orders are tried wherever a moment survives, and the relaxation keeps the starting symmetry unless such an order lowers it. All this is at 0 K, for perfectly ordered crystals, without zero-point energy, spin–orbit coupling, a Hubbard U or long-range dispersion forces."}, "values": {"volume_Å3_per_atom": 31.83, "density_g_per_cm3": 2.38, "formation_energy_eV_per_atom": -0.323, "band_gap_eV": 2.07, "least_direct_gap_eV": 2.1, "magnetic_order": "none"}, "structure": {"cell": {"a": 11.081, "b": 23.443, "c": 8.823}, "sites": [["Ge", "8a", 0, 0, 0], ["Ge", "16b", 0.1034, 0.1147, 0.2253], ["S", "16b", 0.0492, 0.4303, 0.3327], ["S", "16b", 0.1002, 0.3719, 0.7255], ["S", "16b", 0.0884, 0.278, 0.3884]], "relaxed_in": "RPBE", "starting_structure": "a calculated one from the Materials Project", "before_relaxation": {"space_group": "Fdd2", "cell": {"a": 11.668, "b": 22.674, "c": 7.262}, "sites": [["Ge", "8a", 0, 0, 0], ["Ge", "16b", 0.1211, 0.1128, 0.2565], ["S", "16b", 0.0483, 0.4265, 0.3112], ["S", "16b", 0.0655, 0.3714, 0.795], ["S", "16b", 0.0912, 0.2724, 0.4061]]}}, "notes_on_the_results": {"notes": ["Relaxed GeS₂: space group Fdd2, 18 atoms in the primitive cell, 31.83 Å³ per atom, 2.38 g/cm³", "Neighbours: Ge1 has 4 S (2 at 2.26 and 2 at 2.27 Å) [GeS₄ tetrahedron, angles 99 to 115°]. Ge2 has 4 S (2 at 2.26, 1 at 2.27 and 1 at 2.28 Å) [GeS₄ tetrahedron, angles 102 to 114°]. S1 has 2 Ge at 2.26 and 2.27 Å (104° apart). S2 has 2 Ge at 2.27 and 2.28 Å (104° apart). S3 has 2 Ge at 2.26 Å (103° apart). The shortest Ge–Ge distance is 3.54 Å.", "DFT ends in this structure from a learned potential's guess, which lay near the starting structure.", "Formation energy: −0.323 eV per atom, from Ge (space group Fd-3m) and orthorhombic S₈ (space group Fddd).", "Magnetism: no moments survive from a start with parallel spins.", "Band gap (RPBE): 2.07 eV, indirect, from a point near k = (0.39, 0, 0) to Γ. At their nearest, the two edges' k-points lie 0.22 Å⁻¹ apart. The least direct gap is 2.10 eV, at Γ. Here k is in the reciprocal axes of the conventional cell."]}, "run_times": {"this_calculation": ["The learned potential PET-MAD, first guess at the structure, which DFT may not use (18 atoms): 12 s on 4 vCPUs (AMD EPYC).", "RPBE single point, 2 runs (18 atoms): 19 s (20 k-points, spin-polarised) and 20 s (96 k-points) on 4 vCPUs (AMD EPYC).", "RPBE relaxation, 2 runs (18 atoms): 11 s (25 k-points, 2 steps) and 27 s (20 k-points, 8 steps) on 4 vCPUs (AMD EPYC).", "RPBE single point with band energies (18 atoms, 25 k-points, bands at 36 k-points): 7 s on 16 vCPUs (AMD EPYC).", "RPBE single point with band energies (18 atoms, 25 k-points, bands at 17 k-points): 16 s on 4 vCPUs (AMD EPYC).", "Together these used 8.9 vCPU-minutes."]}}